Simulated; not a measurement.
{"formula": "AcSc(PO4)2", "space_group": "P-3m1", "property": "orbital make-up of the electronic states", "method": {"name": "r²SCAN, with Löwdin's projections of the states", "program": "our DFT code", "known_error": "In our tests on 61 crystals, our DFT code and VASP agreed within 0.05 eV on a centre and 1 point on a share nine times in ten, but another choice of orbitals often changes a share by 10 to 60% of itself, and typically moves a centre by 0.1 eV, or by 0.3 for an early metal's d and 0.7 for a metal's p."}, "notes": ["Our DFT code projects the states on free atoms' orbitals, made orthogonal by Löwdin's method, and our own script averages over energy, so counts and shares are approximate.", "A shell's centre is the mean energy of the middle 80% of its filled states, over all its element's atoms, and its marks are the means around their 10% and 90% points. Its count includes its share of the bonds, so a formally empty shell has one too.", "What a shell has below the lowest energy that is counted, as in the 2s bands of N, O and F, is left out, so its count can be short.", "Energies are from the valence-band top, and states are counted down to −12 eV. A shell may have gaps between its marks, so its centre is a mean and needn't be a level. Weight in a distant band can pull a mark far out, and the centre too.", "The shares of the highest filled and the lowest empty state are means over any states that are degenerate with them. Those within 0.3 eV can differ, since a flatter band nearby can outweigh that state.", "The rest of the states lies in shells that aren't named, such as most elements' outer s, or in no orbital, as between the atoms. Most metals' empty p shells aren't projected on, so their neighbours' counts and shares take in part of that weight.", "The d shells of Sc and Ac are wide enough to take in part of the neighbours' states, so their weight in the filled states can be too high.", "The f shell of Ac is empty in the free atom, so its count is mixed in from other states, and its weight in the filled states depends much on the projection.", "The values leave out spin–orbit coupling.", "The remaining notes are on the crystal's structure and ground state.", "The gap in r²SCAN is typically 20 to 30% too narrow, by our tests."], "values": {"filled_shells": {"Sc 3d": {"electrons_per_atom": 1.1, "centre_eV": -3.8, "lower_mark_eV": -7.0, "upper_mark_eV": -1.1}, "Ac 6d": {"electrons_per_atom": 1.0, "centre_eV": -2.96, "lower_mark_eV": -5.7, "upper_mark_eV": -0.8}, "Ac 5f": {"electrons_per_atom": 0.4, "centre_eV": -2.49, "lower_mark_eV": -5.7, "upper_mark_eV": -0.6}, "P 3p": {"electrons_per_atom": 1.0, "centre_eV": -4.98, "lower_mark_eV": -5.9, "upper_mark_eV": -3.0}, "O 2p": {"electrons_per_atom": 5.0, "centre_eV": -2.63, "lower_mark_eV": -6.0, "upper_mark_eV": -0.5}}, "shares_within_0.3_eV_of_the_valence_band_top_percent": {"O 2p": 97, "Ac 6d": 1, "Ac 5f": 1, "Sc 3d": 1, "the rest": 1}, "shares_within_0.3_eV_of_the_conduction_band_bottom_percent": {"Sc 3d": 78, "O 2p": 4, "P 3p": 4, "Ac 6d": 3, "Ac 5f": 2, "the rest": 10}, "shares_of_the_highest_filled_state_percent": {"O 2p": 99, "the rest": 1}, "shares_of_the_lowest_empty_state_percent": {"Sc 3d": 72, "Ac 6d": 6, "P 3p": 5, "O 2p": 1, "the rest": 15}}, "structure": {"cell": {"a": 5.199, "c": 7.126}, "sites": [["Sc", "1a", 0, 0, 0], ["Ac", "1b", 0, 0, 0.5], ["P", "2d", "1/3", "2/3", 0.2633], ["O", "2d", "1/3", "2/3", 0.4781], ["O", "6i", 0.1722, 0.8278, 0.1932]], "relaxed_in": "r²SCAN", "starting_structure": "a calculated one from the Alexandria database"}, "ground_state": {"method": "r²SCAN", "program": "our DFT code", "energy_above_hull_meV_per_atom": 41, "magnetic_order": "none"}, "run_times": {"this_property": ["Our DFT code, r²SCAN single point with density of states (12 atoms, 144 k-points, 1,152-point k-mesh for the density of states): 9 s on 16 vCPUs (Intel Xeon)."]}}